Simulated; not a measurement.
{"formula": "TlBaBiBr6", "space_group": "P-31c", "property": "orbital make-up of the electronic states", "method": {"name": "r²SCAN+rVV10, with Löwdin's projections of the states", "program": "our DFT code", "known_error": "In our tests on 61 crystals, our DFT code and VASP agreed within 0.05 eV on a centre and 1 point on a share nine times in ten, but another choice of orbitals often changes a share by 10 to 60% of itself, and typically moves a centre by 0.1 eV, or by 0.3 for an early metal's d and 0.7 for a metal's p."}, "notes": ["Our DFT code projects the states on free atoms' orbitals, made orthogonal by Löwdin's method, and our own script averages over energy, so counts and shares are approximate.", "A shell's centre is the mean energy of the middle 80% of its filled states, over all its element's atoms, and its marks are the means around their 10% and 90% points. Its count includes its share of the bonds, so a formally empty shell has one too.", "Energies are from the valence-band top, and states are counted down to −17 eV. A shell may have gaps between its marks, so its centre is a mean and needn't be a level. Weight in a distant band can pull a mark far out, and the centre too.", "The shares of the highest filled and the lowest empty state are means over any states that are degenerate with them. Those within 0.3 eV can differ, since a flatter band nearby can outweigh that state.", "The rest of the states lies in shells that aren't named, such as most elements' outer s, or in no orbital, as between the atoms. Most metals' empty p shells aren't projected on, so their neighbours' counts and shares take in part of that weight.", "The empty d shell of Ba is projected on for the shares, and not for the counts.", "The d shell of Ba is wide enough to take in part of the neighbours' states, so its weight in the filled states can be too high.", "These states are calculated without spin–orbit coupling, which would split Ba 5p, Bi 6p, Br 4p and Tl 6p.", "The remaining notes are on the crystal's structure and ground state.", "Without spin–orbit coupling, the gap in r²SCAN+rVV10 of a compound of Pb, Bi or Po can be far wider than the real one, as it is in PbTe and Bi₂Te₃.", "With spin–orbit coupling a gap in r²SCAN+rVV10 is usually too narrow, so it needn't be nearer the real one than the gap without."], "structure": {"cell": {"a": 7.929, "c": 13.046}, "sites": [["Tl", "2b", 0, 0, 0], ["Ba", "2c", "1/3", "2/3", 0.25], ["Bi", "2d", "2/3", "1/3", 0.25], ["Br", "12i", 0.0336, 0.3744, 0.6237]], "relaxed_in": "r²SCAN+rVV10", "starting_structure": "a calculated one from the Alexandria database"}, "values": {"filled_shells": {"Tl 6s": {"electrons_per_atom": 2.0, "centre_eV": -3.51, "lower_mark_eV": -4.7, "upper_mark_eV": -0.5}, "Tl 6p": {"electrons_per_atom": 0.8, "centre_eV": null, "lower_mark_eV": null, "upper_mark_eV": -1.5}, "Ba 5p": {"electrons_per_atom": 6.0, "centre_eV": -11.88, "lower_mark_eV": -12.4, "upper_mark_eV": -11.8}, "Bi 6s": {"electrons_per_atom": 2.0, "centre_eV": -9.71, "lower_mark_eV": -13.1, "upper_mark_eV": -3.3}, "Bi 6p": {"electrons_per_atom": 2.0, "centre_eV": null, "lower_mark_eV": null, "upper_mark_eV": -2.9}, "Br 4p": {"electrons_per_atom": 5.5, "centre_eV": -1.75, "lower_mark_eV": -3.3, "upper_mark_eV": -0.9}}, "shares_within_0.3_eV_of_the_valence_band_top_percent": {"Br 4p": 69, "Tl 6s": 20, "Bi 6s": 7, "Ba 5d": 2, "Bi 6p": 1, "the rest": 1}, "shares_within_0.3_eV_of_the_conduction_band_bottom_percent": {"Bi 6p": 51, "Br 4p": 19, "Tl 6p": 18, "Ba 5d": 1, "the rest": 11}, "shares_of_the_highest_filled_state_percent": {"Br 4p": 69, "Tl 6s": 20, "Bi 6s": 9, "Ba 5d": 1, "the rest": 1}, "shares_of_the_lowest_empty_state_percent": {"Bi 6p": 50, "Tl 6p": 24, "Br 4p": 16, "Ba 5d": 1, "the rest": 9}}, "ground_state": {"method": "r²SCAN+rVV10", "program": "our DFT code", "energy_above_hull_meV_per_atom": 74, "magnetic_order": "none"}, "notes_on_the_results": {"notes": ["Part of Tl 6p lies far down, among the s bands, which pull its lower mark down to −14.2 eV, and can pull its centre too, which comes out at −4.51 eV, so neither is given as a value.", "Part of Bi 6p lies far down, among the s bands, which pull its lower mark down to −12.9 eV, and can pull its centre too, which comes out at −4.21 eV, so neither is given as a value.", "The highest energy at which Ba 5p holds most of the states is −11.83 eV, and the next band begins 1.65 eV above that."]}, "run_times": {"this_property": ["Our DFT code, r²SCAN+rVV10 single point with density of states, 2 runs (18 atoms, 48 k-points, 320-point k-mesh for the density of states): 53 to 60 s each on 16 vCPUs (Intel Xeon).", "Of these, the runs added for the analysis of the shells (methods run: r²SCAN+rVV10) used 14 vCPU-minutes.", "Of these, the runs added for the analysis of the band edges (methods run: r²SCAN+rVV10) used 16 vCPU-minutes.", "A calculation may also rest on runs that weren't added for it."]}}